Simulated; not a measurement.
{"formula": "Sr3Mn2O6", "space_group": "I4/mmm", "property": "band gap", "method": {"name": "HSE06, without phonons or spin–orbit coupling", "program": "dft", "known_error": "In our tests on 44 magnetic insulators of 3d metals, HSE06 missed the measured gap, mostly an edge of absorption, by 0.7 eV on average, and was usually too wide."}, "notes": ["Whether the gap is direct is judged in the zone of the magnetic cell, which is twice as large as the crystal's primitive cell and folds its bands.", "Excitations within a partly filled d shell can absorb light far below this gap.", "The remaining notes are on the crystal's structure and ground state.", "r²SCAN+U can choose the wrong magnetic order, or give one to a crystal that really has none."], "caution": "The crystal's structure or ground state is in some doubt; see the notes after the results.", "values": {"band_gap_eV": 2.58, "gap_type": "indirect", "least_direct_gap_eV": 2.62, "sizes_of_the_largest_moments_within_atomic_spheres_μB": {"Mn": 3.14, "O": 0.14}}, "structure": {"cell": {"a": 3.807, "c": 20.427}, "sites": [["Sr", "2a", 0, 0, 0], ["Sr", "4e", 0, 0, 0.1843], ["Mn", "4e", 0, 0, 0.4029], ["O", "4e", 0, 0, 0.3045], ["O", "8g", 0, 0.5, 0.0839]], "relaxed_in": "r²SCAN+U (U = 1.7 eV on Mn)", "starting_structure": "a calculated one from the Alexandria database"}, "ground_state": {"method": "r²SCAN+U", "program": "dft", "energy_above_hull_meV_per_atom": 27, "band_gap_eV": 1.2, "magnetic_order": "antiferromagnetic"}, "notes_on_the_results": {"notes": ["The remaining notes are on the crystal's structure and ground state.", "Another structure of this formula, one built by analogy with a form of Sr₃Co₂O₆, in space group R-3c, lies 23 meV per atom below the crystal.", "In rougher runs, whose k-points may differ, another magnetic order lies only 1.7 meV per Mn above the one that is given, and has a gap in r²SCAN+U that is about 0.8 eV narrower."]}, "run_times": {"this_property": ["HSE06 single point with band energies (22 atoms, 20 k-points, bands at 5 k-points, spin-polarised): 46 s on 16 vCPUs (AMD EPYC)."]}}